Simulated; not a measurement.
{"formula": "KBeVSe3", "space_group": "Cmcm", "property": "band gap", "method": {"name": "HSE06, without phonons or spin–orbit coupling", "program": "dft", "known_error": "In our tests on 44 magnetic insulators of 3d metals, HSE06 missed the measured gap, mostly an edge of absorption, by 0.7 eV on average, and was usually too wide."}, "notes": ["HSE06 can open a false gap in a magnetic chalcogenide, pnictide or intermetallic compound of V, Cr, Fe, Co or Ni that is really a metal, or make a real gap far too wide: in one of our tests three times the measured one.", "Coordinates of k are in the reciprocal axes of the conventional cell.", "The remaining notes are on the crystal's structure and ground state.", "r²SCAN can choose the wrong magnetic order, or give one to a crystal that really has none."], "caution": "The crystal's structure or ground state is in some doubt; see the notes after the results.", "values": {"band_gap_eV": 1.17, "gap_type": "indirect", "valence_top_at": "Γ", "conduction_bottom_at": "zone-boundary point k = (0, 1, 0)", "least_direct_gap_eV": 1.25, "least_direct_gap_at": "Γ"}, "structure": {"cell": {"a": 3.7, "b": 14.665, "c": 10.001}, "sites": [["K", "4c", 0, 0.2562, 0.25], ["Be", "4c", 0, 0.5332, 0.25], ["V", "4a", 0, 0, 0], ["Se", "4c", 0, 0.9415, 0.25], ["Se", "8f", 0, 0.3849, 0.5617]], "relaxed_in": "r²SCAN", "starting_structure": "a calculated one from the Open Quantum Materials Database"}, "ground_state": {"method": "r²SCAN", "program": "dft", "energy_above_hull_meV_per_atom": 16, "band_gap_eV": 0.32, "magnetic_order": "antiferromagnetic", "kind_of_order_is_decided_in_this_method": false}, "notes_on_the_results": {"notes": ["The remaining notes are on the crystal's structure and ground state.", "The magnetic order is undecided, since the lowest states are too close to rank with confidence.", "The gap depends on the order: in r²SCAN and on the same k-points, another state, with a net moment of 2.0 μB per formula unit, has a gap that is 0.17 eV narrower."]}, "run_times": {"this_property": ["HSE06 single point with band energies (12 atoms, 24 k-points, bands at 6 k-points, spin-polarised): 82 s on 16 vCPUs (Intel Xeon)."]}}